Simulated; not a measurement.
{"formula": "Rb3NaRu2O8", "space_group": "P-3m1", "property": "effective masses", "method": {"name": "r²SCAN without spin–orbit coupling or phonons, as the bare bands' conductivity masses, averaged over each edge's carriers at 300 K", "program": "The DFT code and BoltzTraP2 26.3.1", "known_error": "We have no test on magnets or on bands as narrow as its electrons' and holes', whose masses depend strongly on the functional, and whose real carriers often hop as small polarons."}, "notes": ["A carrier's mass is the harmonic mean over directions.", "The distance to the next band is the least at one k-point, among the states within 0.1 eV of the edge.", "The masses are averaged over magnetic domains.", "The moments are held in their order, which a real crystal may have lost at 300 K. Another order, even of nearly the same energy, can halve or double a heavy mass.", "The remaining notes are on the crystal's structure and ground state.", "r²SCAN can choose the wrong magnetic order, or give one to a crystal that really has none."], "caution": "Some of these results are doubtful; see the notes after them.", "values": {"electron_mass_mₑ": 9.3, "electron_masses_by_direction_mₑ": {"in the ab plane": 9.3, "along c": 9.3}, "electron_density_of_states_mass_mₑ": 7.4, "effective_density_of_conduction_states_at_300_K_per_cm3": 5e+20, "distance_to_the_next_conduction_band_of_its_spin_eV": 0.01, "hole_mass_mₑ": 16, "hole_masses_by_direction_mₑ": {"in the ab plane": 13, "along c": 29}, "hole_density_of_states_mass_mₑ": 12, "effective_density_of_valence_states_at_300_K_per_cm3": 1.1e+21, "distance_to_the_next_valence_band_of_its_spin_eV": 0.0}, "structure": {"cell": {"a": 6.053, "c": 7.913}, "sites": [["Rb", "1a", 0, 0, 0], ["Rb", "2d", "1/3", "2/3", 0.3469], ["Na", "1b", 0, 0, 0.5], ["Ru", "2d", "1/3", "2/3", 0.7821], ["O", "2d", "1/3", "2/3", 1.0025], ["O", "6i", 0.1771, 0.8229, 0.6935]], "relaxed_in": "r²SCAN", "starting_structure": "a calculated one from the Materials Project"}, "ground_state": {"method": "r²SCAN", "program": "dft", "energy_above_hull_meV_per_atom": 1, "magnetic_order": "antiferromagnetic"}, "notes_on_the_results": {"notes": ["The gap of these bands, 1.26 eV, is well under HSE06's, 2.58, so their edges may be other states than the real ones, or have other shapes.", "The magnetic cell is twice as large as the crystal's primitive cell. That folds the bands, so the next band can be the same one, brought from another wavevector.", "The remaining notes are on the crystal's structure and ground state.", "Without a U, the gap in r²SCAN of a compound with moments on an open d shell can be several times too narrow.", "The ground state leaves out spin–orbit coupling, which is strong on Ru, and can change or remove the moments, and with them the order and any gap."]}, "run_times": {"this_property": ["r²SCAN single point with band energies, 5 runs (28 atoms, 72 k-points, spin-polarised): from 16 s (bands at 1 k-point) to 97 s (bands at 320 k-points) on 16 vCPUs (AMD EPYC), summing to 5.4 min.", "BoltzTraP2, band interpolation and Boltzmann transport (28 atoms, 16 bands, 259 irreducible k-points): 4 s on 4 vCPUs (Intel Xeon).", "Together these used 87 vCPU-minutes."]}}